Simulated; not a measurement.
{"formula": "Y6Sb2As3Te", "space_group": "C2/m", "property": "plasma frequency and Fermi velocity", "method": {"name": "r²SCAN+rVV10", "program": "The DFT code and BoltzTraP2 26.3.1", "known_error": "In our tests on 28 metals, its plasma frequencies missed the measured ones by 13% in the median and were mostly too high, most of all in the magnets Fe and FeSn, at 1.7 and 2.6 times the measured."}, "notes": ["BoltzTraP2 interpolated the bands from 4521 irreducible k-points. The sums over the Fermi surface are at 300 K, without spin–orbit coupling. The plasma frequency is Drude's, unscreened. All electrons are taken to have one mean free path λ, which isn't calculated. Correlations that make electrons heavier are left out."], "structure": {"cell": {"a": 18.494, "b": 4.215, "c": 8.496, "beta": 103.83}, "sites": [["Y", "4i", 0.1635, 0, 0.0924], ["Y", "4i", 0.1731, 0, 0.5755], ["Y", "4i", 0.4961, 0, 0.7668], ["Sb", "4i", 0.3342, 0, 0.1683], ["As", "2a", 0, 0, 0], ["As", "4i", 0.3347, 0, 0.6663], ["Te", "2c", 0, 0, 0.5]], "relaxed_in": "r²SCAN+rVV10", "starting_structure": "a calculated one from the Alexandria database"}, "values": {"plasma_frequency_eV": 3.13, "rms_fermi_velocity_1e5_m_per_s": 7.36, "resistivity_times_mean_free_path_1e-16_ohm_m2": 37.4, "lowest_plasma_frequency_eV": 2.95, "highest_plasma_frequency_eV": 3.27, "resistivity_times_mean_free_path_along_best_axis_1e-16_ohm_m2": 34.0, "resistivity_times_mean_free_path_along_worst_axis_1e-16_ohm_m2": 42.6}, "ground_state": {"method": "r²SCAN+rVV10", "program": "dft", "energy_above_hull_meV_per_atom": 9, "magnetic_order": "none"}, "notes_on_the_results": {"notes": ["The plasma frequency is 3.27 eV along b, 3.15 at 20° from the normal to the ab plane and 2.95 at 20° from a, with a root mean square of 3.13. On their own k-mesh, these sums have 0.19 states per eV and atom at the Fermi level.", "The resistivity times λ is 34.0 × 10⁻¹⁶ Ω m² along b, 36.4 at 11° from the normal to the ab plane and 42.6 at 11° from a, with a harmonic mean of 37.4."]}, "run_times": {"this_property": ["r²SCAN+rVV10 single point with band energies, 11 runs (12 atoms, 160 k-points): from 15 s (bands at 80 k-points) to 71 s (bands at 1,507 k-points) on 16 vCPUs (AMD EPYC), summing to 7.4 min.", "BoltzTraP2, band interpolation and Boltzmann transport, 4 runs (12 atoms): from 4 s (3 bands, 80 irreducible k-points) to 12 s (4 bands, 1,453 irreducible k-points) on 4 vCPUs (AMD EPYC), summing to 25 s.", "BoltzTraP2, band interpolation and Boltzmann transport (12 atoms, 4 bands, 4,521 irreducible k-points): 44 s on 32 vCPUs (AMD EPYC).", "Together these used 2.4 vCPU-hours."]}}